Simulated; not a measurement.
{"formula": "Ba3NF3", "space_group": "P2_1/m", "property": "point defect", "of": {"defect": "F vacancy", "site": ["F", "2e", 0.6478, 0.25, 0.6053]}, "method": {"name": "HSE06 supercell at one k-point, with the atoms held where r²SCAN left them after a search in PBEsol, and corrected for its size", "program": "VASP 6.6.1, with our DFT code for the band gap and the permittivities, and pydefect 0.10.1 for the correction", "known_error": "Seven anion vacancies' levels were 0.5 eV from measured ones on average."}, "notes": ["The remaining notes are on the crystal's structure and ground state.", "The gap in r²SCAN is typically 20 to 30% too narrow, by our tests."], "caution": "Some of these results are doubtful; see the notes after them.", "structure": {"cell": {"a": 7.602, "b": 4.052, "c": 10.602, "beta": 102.14}, "sites": [["Ba", "2e", 0.0831, 0.25, 0.3677], ["Ba", "2e", 0.2247, 0.25, 0.9244], ["Ba", "2e", 0.5933, 0.25, 0.3453], ["N", "2e", 0.1675, 0.25, 0.657], ["F", "2e", 0.0103, 0.25, 0.108], ["F", "2e", 0.5544, 0.25, 0.0977], ["F", "2e", 0.6478, 0.25, 0.6053]], "relaxed_in": "r²SCAN", "starting_structure": "a calculated one from the Alexandria database"}, "values": {"host_band_gap_eV": 2.27, "stable_charges": [1, 0], "further_charges_may_be_stable": true, "transition_levels": [{"charges": "+1/0", "above_valence_band_eV": 1.32, "below_conduction_band_eV": 0.96}]}, "ground_state": {"method": "r²SCAN", "program": "our DFT code", "energy_above_hull_meV_per_atom": 41, "magnetic_order": "none"}, "notes_on_the_results": {"notes": ["Charges from +1 to −1 were calculated, in a supercell of 56 atoms whose images lie 11.1 Å apart. There, at one mean-value k-point, away from Γ, VASP relaxed seven defect structures with PBEsol, and then, with r²SCAN, the best at each charge that the defect held. A relaxation stops, often at its first step in the second functional, once it is predicted to gain under 4 meV more in the first or 8 meV in the second, and that gain is counted. One that runs out of steps may have up to 50 meV left. The size correction (after Kumagai and Oba) uses a static permittivity of 14 to 37 by axis. Of three sites it is on the one that is lowest at a charge of +1, by 0.01 and 0.13 eV in PBEsol. Its other charges were started only there, and on another site its levels may differ.", "VASP then ran HSE06 on two of the defect's structures and on the perfect cell, with the atoms held. Those are the states that were stable in r²SCAN or might become so, and the hybrid hasn't tested any other charge. The valence-band top is the perfect cell's highest level, moved by r²SCAN's step from its k-point to the true top, and the gap of 2.3 eV is HSE06's by our DFT code.", "As the Fermi level rises through the gap, the defect's charge seems to go from +1 to 0. (+1/0) lies 1.32 eV above the valence-band top and 0.96 eV below the conduction-band bottom. No negative state was found to be stable in the gap.", "Counting from the valence-band top, the study from r²SCAN's energies, in the same gap, has (+1/0) at 1.32 eV.", "At a charge of +1, its 5 nearest Ba (at first 2.70 to 2.85 Å away) move about 0.1 Å outwards. At a charge of 0, with one unpaired electron and 90% of the atoms' spin on five Ba and two N, its 5 nearest Ba (at first 2.70 to 2.85 Å away) move about 0.05 Å outwards.", "The study in r²SCAN has these doubts, which the hybrid hasn't tested. A separate search, for the crystal's doping limits, found this defect lower, with a formation energy at the valence-band top of 2.54 eV at a charge of −1, though perhaps on another site. So a stable charge or a level may be missing or wrong here."]}, "run_times": {"this_property": ["Our DFT code, r²SCAN single point (14 atoms, 30 k-points): 10 s on 4 vCPUs (Intel Xeon).", "Our DFT code, HSE06 single point with band energies (14 atoms, 30 k-points, bands at 5 k-points): 84 s on 16 vCPUs (AMD EPYC).", "Our DFT code, r²SCAN single point with band energies (14 atoms, 70 k-points, bands at 4 k-points): 17 s on 4 vCPUs (Intel Xeon).", "Our DFT code, r²SCAN DFPT Γ-point phonons, permittivity and Born charges with their ground state (14 atoms, 48 k-points, further k-points of its own for the field's response): 52 s on 16 vCPUs (AMD EPYC).", "pydefect, finite-size charge corrections, 8 runs: 2 to 4 s each on 4 vCPUs, summing to 19 s.", "Its runs, timed or not, include those on the perfect crystal, and the semilocal search for the defect's structures."]}}